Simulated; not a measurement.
{"formula": "ZnSnAsP", "space_group": "I2_12_12_1", "property": "infrared spectrum", "method": {"name": "r²SCAN, from the harmonic vibrations at Γ and the Born charges", "program": "dft", "known_error": "In our tests of r²SCAN on 200 measured infrared and Raman lines of 41 crystals, half of the frequencies were within 1.6% and nine in ten within 7%, soft ones worst, but no intensity was compared with a measurement."}, "notes": ["By symmetry, the optical modes are 4A, seen in Raman spectra alone; and 5B1 + 6B2 + 6B3, seen in both Raman and infrared spectra.", "The lines are at their harmonic, transverse frequencies. Stability away from Γ wasn't calculated. Only some are described one by one, mostly the strongest. Intensities are areas, averaged over directions and for a mole of the formula as it's written. A relative one has the largest as 100. Brackets give the direction of the field that is absorbed. Only the main shares of the kinetic energy are given. A line with no motion named may still stretch bonds.", "The values leave out spin–orbit coupling."], "caution": "Some of these results are doubtful; see the notes after them.", "structure": {"cell": {"a": 5.738, "b": 5.765, "c": 11.557}, "sites": [["Zn", "4c", 0, 0.25, 0.1164], ["Sn", "4c", 0, 0.25, 0.6237], ["As", "4a", 0.7791, 0, 0.25], ["P", "4b", 0.25, 0.0168, 0]], "relaxed_in": "r²SCAN", "starting_structure": "a calculated one, made by putting other elements into a structure from the Materials Project or the Crystallography Open Database and relaxing it with the learned potential PET-OMat"}, "values": {"infrared_active_lines": 17, "strongest_line_cm-1": 315, "its_intensity_km_per_mol": 205, "total_intensity_km_per_mol": 959, "highest_polar_longitudinal_frequency_cm-1": 335, "lines": [{"frequency_cm-1": 75, "symmetry": "B2 (∥ b)", "relative_intensity": 0, "raman_active": true, "kinetic_energy": "Sn 43%, Zn 32%, As 15%"}, {"frequency_cm-1": 222, "symmetry": "B2 (∥ b)", "relative_intensity": 23, "raman_active": true, "kinetic_energy": "As 60%, Zn 39%", "motion": "stretches Zn–As"}, {"frequency_cm-1": 224, "symmetry": "B1 (∥ c)", "relative_intensity": 47, "raman_active": true, "kinetic_energy": "As 73%, Zn 15%", "motion": "stretches Zn–As"}, {"frequency_cm-1": 232, "symmetry": "B3 (∥ a)", "relative_intensity": 36, "raman_active": true, "kinetic_energy": "As 58%, Sn 34%"}, {"frequency_cm-1": 234, "symmetry": "B2 (∥ b)", "relative_intensity": 25, "raman_active": true, "kinetic_energy": "As 62%, Sn 38%"}, {"frequency_cm-1": 308, "symmetry": "B3 (∥ a)", "relative_intensity": 80, "raman_active": true, "kinetic_energy": "P 79%, Zn 20%", "motion": "stretches Zn–P"}, {"frequency_cm-1": 312, "symmetry": "B1 (∥ c)", "relative_intensity": 95, "raman_active": true, "kinetic_energy": "P 86%", "motion": "stretches Zn–P"}, {"frequency_cm-1": 315, "symmetry": "B2 (∥ b)", "relative_intensity": 100, "raman_active": true, "kinetic_energy": "P 80%", "motion": "stretches Zn–P"}, {"frequency_cm-1": 321, "symmetry": "B3 (∥ a)", "relative_intensity": 39, "raman_active": true, "kinetic_energy": "P 86%"}, {"frequency_cm-1": 328, "symmetry": "B1 (∥ c)", "relative_intensity": 17, "raman_active": true, "kinetic_energy": "P 90%"}], "all_absorbing_lines_cm-1": [75, 77, 90, 98, 111, 167, 171, 210, 222, 224, 232, 234, 308, 312, 315, 321, 328], "their_relative_intensities": [0, 0, 1, 0, 0, 4, 0, 0, 23, 47, 36, 25, 80, 95, 100, 39, 17]}, "ground_state": {"method": "r²SCAN", "program": "dft", "energy_above_hull_meV_per_atom": 5, "magnetic_order": "none"}, "notes_on_the_results": {"notes": ["The second strongest line, at 312 cm⁻¹, is 95% as strong as the strongest, so a small error could make them change places.", "The Born charges, as means over directions and each element's atoms, are 1.81 for Zn, 2.47 for Sn, −1.97 for As and −2.31 for P.", "The remaining notes are on the crystal's structure and ground state.", "At its size, the gap in r²SCAN is typically 20 to 40% too narrow, by our tests, and can be under half the real one."]}, "run_times": {"this_property": ["r²SCAN DFPT Γ-point phonons, permittivity and Born charges with their ground state (8 atoms, 200 k-points, 4,400-point k-mesh for the field's response in a reduced basis): 23 min on 32 vCPUs (Intel Xeon)."]}}